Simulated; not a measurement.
{"material": "amorphous SiO₂/largely crystalline HfO₂ with an oxide layer of 75% Mo and 25% Pa", "family": "dipole layers between amorphous silica and largely crystalline hafnia", "design": {"dopant": "Pa", "codopant": "Mo", "share": 75}, "added_cations_1e14_per_cm2": {"Mo": 5.44, "Pa": 1.81}, "method": "Learned potentials made this structure. NEP89 quenched the two films, and PET-MAD relaxed them, and then, with every mass set to 25 u, melted the middle of the stack at 5000 K, held it at 3200 K for 4.5 ps, cooled it to 1400 K in 9 ps and then to 100 K, and relaxed it. r²SCAN at 500 eV (PAW, Γ point, dipole correction) then relaxed it for up to 12 steps, towards 0.12 eV/Å. Atoms tagged 0 stayed where the potentials put them, and those tagged 2 moved as one body. The undoped stacks' and crystalline oxides' values were calculated beforehand in the DFT code, with the same PAW files. A threshold shift is the vacuum step of a blank, which is the same stack with a layer of HfO₂, less this stack's.", "check_against_measurements": "This method missed its check: for six elements, differences between mean shifts were 0.32 V off, where 0.25 was allowed and predicting no change gives 0.44. That supports a large change's direction, and not its size. The other quantities are unchecked. No measured shift was compared for Mo. No measured shift was compared for Pa.", "limits": "There is no silicon channel, gate metal or fixed charge, and the layer was put at the interface by hand. The potentials have no explicit long-range electrostatics. PET-MAD's energies favour large dipoles more than r²SCAN's do, so it probably exaggerates differences between layers. The slab's free faces can set its gap. The melt's height is fixed by an assumed volume for each oxide, which the added thickness mostly repeats.", "note": "This is one small glass. Its step scatters from glass to glass by 0.6 to 1.2 V, depending on the layer, so only the mean of many is a prediction. A state's shares are as the DFT code divides it among the atoms, and another division would give other shares.", "zero_of_the_shifts": "The blank only adds HfO₂ to HfO₂, which should shift nothing, yet its vacuum step lies 0.26 ± 0.05 V from that of the stack with no layer, for an unknown cause. So the zero of these shifts is unsure by about that much, and those from the blank were mostly more negative than the measured ones. This layer's mean shift is negative from the blank and positive from the stack with no layer, so the calculation doesn't show which way it moves a threshold.", "threshold_shift_of_all_cells_V": {"mean": -0.238, "standard_error": 0.08, "cells": 124, "mean_from_the_stack_with_no_layer": 0.026}, "r2SCAN": {"vacuum_step_hafnia_less_silica_eV": -1.386, "slab_gap_eV": 1.667, "highest_filled_state_shares": {"O": 0.94, "Si": 0.0, "Hf": 0.05, "Mo": 0.0, "Pa": 0.01}, "lowest_empty_state_shares": {"O": 0.39, "Si": 0.0, "Hf": 0.04, "Mo": 0.58, "Pa": 0.0}, "threshold_shift_V": -0.198, "largest_force_left_eV_per_angstrom": 0.433, "dopants": {"Mo": {"effective_coordination_number": 4.29, "oxygen_bond_angstrom": 1.808, "share_of_its_oxygens_on_Si": 0.08, "share_of_its_oxygens_on_Hf": 0.56}, "Pa": {"effective_coordination_number": 4.79, "oxygen_bond_angstrom": 2.136, "share_of_its_oxygens_on_Si": 0.3, "share_of_its_oxygens_on_Hf": 0.3}}, "Si_O_Si_bridges": 45, "oxygens_on_one_Si": 6, "O_O_bonds": 0}, "structure_from_the_learned_potentials": {"cell_angstrom": [10.5, 10.5, 31.0], "elements": "O O Si O O O O Si O O O Si O O O Si O Si Si O O O O O O O Si O Si Si O O O Si O O Si O Si O Si O O O O Si O O Si O Si O O O O Si O O Si O O Si Si O O Si Si O Si Si O O O Hf O Hf O Hf Hf Hf Hf Hf O O O O O Hf O O O O O O O Hf O Hf O Hf O Hf O O Hf O Hf O Hf O O O Hf O O O O Hf O O O O O Hf O Hf Hf O O O Hf O Hf O O O O Hf O Hf O O O O O O Mo O Mo Mo Mo O O O O O O O O O O O O O O O Pa O O O O O Pa Mo Mo", "tags": "0111011001111001111101001101100101010000011001100000110001111011000011011112221212222212111212112221222111221211112221221212112112111111222221211111111111111111111111111111111", "positions_angstrom": [[8.967, 6.445, 8.456], [5.497, 9.832, 20.174], [1.171, 3.502, 12.201], [5.102, 6.929, 9.894], [9.405, 0.626, 8.342], [8.125, 5.353, 12.998], [9.234, 5.032, 10.563], [9.169, 3.607, 6.587], [5.308, 5.463, 5.628], [5.966, 3.874, 13.176], [8.007, 9.903, 13.388], [7.202, 10.23, 12.007], [3.642, 8.077, 12.396], [7.286, 8.563, 8.22], [1.901, 3.538, 7.869], [1.391, 0.835, 11.498], [8.114, 0.054, 10.705], [2.026, 4.375, 9.265], [9.433, 10.409, 9.783], [2.988, 9.337, 9.977], [4.008, 9.13, 7.708], [3.608, 4.761, 9.471], [6.119, 5.39, 8.061], [0.86, 5.498, 9.129], [4.266, 0.149, 11.825], [6.519, 1.148, 12.443], [3.455, 10.267, 8.704], [7.81, 3.174, 11.544], [3.22, 9.396, 11.605], [6.698, 5.622, 6.509], [3.082, 10.198, 5.547], [0.118, 0.626, 10.568], [2.336, 0.606, 7.88], [7.152, 10.094, 14.799], [7.866, 4.524, 6.162], [1.146, 1.946, 12.632], [9.377, 0.523, 6.715], [7.292, 7.122, 6.153], [1.704, 3.716, 6.266], [3.676, 7.601, 5.413], [1.979, 0.696, 6.285], [1.801, 9.943, 12.191], [6.211, 8.994, 11.542], [3.804, 6.419, 7.593], [4.608, 0.813, 9.227], [6.558, 5.397, 13.356], [5.066, 2.657, 11.068], [8.884, 2.026, 6.263], [8.414, 7.812, 9.13], [9.402, 3.874, 8.172], [4.685, 5.792, 8.784], [0.396, 0.261, 6.138], [1.479, 3.701, 10.638], [3.567, 5.663, 15.162], [2.661, 4.949, 5.703], [9.754, 5.168, 9.077], [0.123, 4.007, 5.905], [10.226, 4.007, 12.666], [6.35, 2.706, 12.088], [5.871, 6.449, 12.292], [7.667, 7.274, 10.462], [7.172, 8.71, 6.586], [8.84, 4.37, 11.947], [2.587, 1.493, 10.578], [8.358, 9.813, 6.217], [4.127, 9.036, 6.092], [3.829, 6.07, 6.01], [2.122, 2.226, 5.709], [6.165, 7.44, 11.023], [4.201, 1.338, 10.716], [5.762, 9.239, 5.92], [9.627, 8.816, 9.495], [2.365, 4.237, 13.015], [7.058, 3.215, 20.105], [2.172, 2.25, 19.98], [3.814, 9.466, 24.052], [0.312, 5.585, 25.532], [2.061, 1.63, 25.156], [3.647, 8.668, 20.182], [7.309, 4.222, 24.062], [5.481, 5.864, 21.446], [2.062, 6.882, 25.16], [9.052, 5.632, 23.581], [7.314, 8.03, 25.587], [9.05, 0.381, 23.569], [0.312, 8.028, 25.583], [3.729, 9.787, 21.932], [0.311, 4.219, 24.058], [7.476, 9.639, 21.776], [2.011, 9.937, 20.036], [7.286, 1.692, 21.559], [5.564, 8.352, 23.772], [7.175, 7.087, 21.744], [2.06, 5.631, 23.577], [4.128, 2.534, 17.865], [0.358, 8.653, 20.137], [7.309, 2.777, 25.585], [7.311, 9.468, 24.052], [9.058, 3.106, 23.769], [9.034, 6.153, 21.56], [9.061, 8.352, 23.768], [0.31, 9.467, 24.054], [7.306, 0.335, 25.527], [0.3, 4.572, 21.925], [5.442, 2.088, 16.459], [0.212, 9.797, 21.931], [9.057, 1.631, 25.155], [5.56, 3.105, 23.771], [2.108, 0.816, 21.519], [5.563, 5.634, 23.579], [3.718, 1.793, 22.068], [8.82, 7.835, 20.142], [0.538, 3.349, 20.254], [5.67, 4.754, 19.765], [3.813, 0.332, 25.525], [2.063, 3.102, 23.766], [0.312, 2.775, 25.578], [9.18, 0.832, 21.558], [5.559, 0.382, 23.567], [3.812, 8.026, 25.583], [7.446, 4.498, 21.724], [2.062, 8.352, 23.768], [9.66, 10.456, 19.792], [5.563, 6.881, 25.165], [3.959, 5.202, 17.986], [3.774, 3.619, 19.406], [5.559, 1.628, 25.155], [0.264, 7.156, 21.671], [3.837, 4.628, 21.854], [0.303, 0.334, 25.525], [5.341, 0.851, 21.553], [7.761, 6.797, 17.2], [2.08, 5.988, 21.436], [6.201, 6.118, 14.73], [9.017, 2.3, 19.818], [0.325, 1.932, 21.754], [7.308, 5.585, 25.543], [9.06, 6.882, 25.164], [3.808, 2.774, 25.585], [3.812, 4.218, 24.059], [2.058, 0.379, 23.572], [1.998, 4.736, 19.89], [3.811, 5.584, 25.534], [5.797, 7.423, 19.71], [7.802, 4.255, 18.218], [7.598, 9.602, 18.72], [9.504, 4.783, 18.047], [6.835, 1.061, 15.354], [9.085, 7.95, 16.608], [7.078, 8.587, 20.281], [8.486, 0.763, 18.478], [10.118, 5.935, 16.929], [4.019, 2.722, 15.024], [3.515, 8.782, 18.17], [0.112, 3.434, 18.094], [10.195, 8.47, 17.928], [1.643, 0.156, 17.098], [3.892, 7.117, 21.512], [1.513, 3.788, 15.719], [6.983, 1.766, 18.254], [6.09, 3.965, 16.328], [9.7, 5.268, 19.789], [4.382, 0.287, 16.37], [5.02, 7.655, 16.408], [7.947, 9.296, 15.998], [9.876, 7.672, 15.155], [5.706, 5.787, 17.18], [2.705, 8.714, 15.26], [1.974, 7.436, 19.942], [5.275, 2.36, 20.198], [5.776, 9.316, 14.374], [9.37, 0.89, 17.078], [4.476, 7.7, 14.411], [3.012, 9.738, 16.744], [2.882, 4.059, 14.795]]}, "structure_after_r2SCAN": {"cell_angstrom": [10.5, 10.5, 31.0], "elements": "O O Si O O O O Si O O O Si O O O Si O Si Si O O O O O O O Si O Si Si O O O Si O O Si O Si O Si O O O O Si O O Si O Si O O O O Si O O Si O O Si Si O O Si Si O Si Si O O O Hf O Hf O Hf Hf Hf Hf Hf O O O O O Hf O O O O O O O Hf O Hf O Hf O Hf O O Hf O Hf O Hf O O O Hf O O O O Hf O O O O O Hf O Hf Hf O O O Hf O Hf O O O O Hf O Hf O O O O O O Mo O Mo Mo Mo O O O O O O O O O O O O O O O Pa O O O O O Pa Mo Mo", "tags": "0111011001111001111101001101100101010000011001100000110001111011000011011112221212222212111212112221222111221211112221221212112112111111222221211111111111111111111111111111111", "positions_angstrom": [[8.967, 6.445, 8.456], [5.243, 9.691, 20.233], [1.176, 3.426, 12.154], [5.119, 6.901, 9.929], [9.405, 0.626, 8.342], [8.189, 5.36, 13.041], [9.221, 5.013, 10.562], [9.169, 3.607, 6.587], [5.308, 5.463, 5.628], [6.067, 3.805, 13.18], [8.046, 9.719, 13.49], [7.334, 10.157, 12.089], [3.749, 8.048, 12.382], [7.286, 8.563, 8.22], [1.901, 3.538, 7.869], [1.458, 0.795, 11.499], [8.318, 0.023, 10.837], [2.022, 4.372, 9.258], [9.532, 10.37, 9.766], [3.006, 9.375, 10.009], [4.008, 9.13, 7.708], [3.605, 4.759, 9.469], [6.119, 5.39, 8.061], [0.86, 5.498, 9.129], [4.42, 0.094, 11.814], [6.684, 1.082, 12.565], [3.455, 10.267, 8.704], [8.018, 3.098, 11.685], [3.318, 9.387, 11.633], [6.698, 5.622, 6.509], [3.082, 10.198, 5.547], [0.378, 0.448, 10.382], [2.336, 0.606, 7.88], [7.182, 9.773, 14.9], [7.866, 4.524, 6.162], [0.858, 1.884, 12.519], [9.377, 0.523, 6.715], [7.292, 7.122, 6.153], [1.704, 3.716, 6.266], [3.676, 7.601, 5.413], [1.979, 0.696, 6.285], [1.938, 9.973, 12.279], [6.318, 8.966, 11.565], [3.804, 6.419, 7.593], [4.608, 0.813, 9.227], [6.62, 5.334, 13.381], [5.31, 2.561, 11.05], [8.884, 2.026, 6.263], [8.414, 7.812, 9.13], [9.402, 3.874, 8.172], [4.685, 5.792, 8.784], [0.396, 0.261, 6.138], [1.45, 3.661, 10.594], [3.616, 5.416, 15.032], [2.661, 4.949, 5.703], [9.754, 5.168, 9.077], [0.123, 4.007, 5.905], [10.382, 4.198, 12.699], [6.53, 2.624, 12.139], [5.927, 6.415, 12.339], [7.686, 7.242, 10.46], [7.172, 8.71, 6.586], [8.951, 4.398, 11.996], [2.722, 1.576, 10.79], [8.358, 9.813, 6.217], [4.127, 9.036, 6.092], [3.829, 6.07, 6.01], [2.122, 2.226, 5.709], [6.198, 7.415, 11.051], [4.325, 1.315, 10.75], [5.762, 9.239, 5.92], [9.653, 8.781, 9.453], [2.508, 3.888, 12.964], [6.772, 3.173, 20.145], [1.843, 2.184, 19.927], [3.53, 9.485, 24.114], [0.028, 5.604, 25.594], [1.777, 1.649, 25.217], [3.322, 8.64, 20.199], [7.025, 4.241, 24.124], [5.195, 5.789, 21.498], [1.778, 6.901, 25.222], [8.768, 5.651, 23.642], [7.03, 8.049, 25.649], [8.765, 0.401, 23.631], [0.027, 8.047, 25.645], [3.457, 9.781, 21.965], [0.027, 4.238, 24.119], [7.19, 9.632, 21.842], [1.731, 9.914, 20.088], [6.994, 1.688, 21.637], [5.28, 8.371, 23.833], [6.881, 7.108, 21.812], [1.776, 5.65, 23.639], [3.963, 2.291, 17.799], [0.086, 8.632, 20.258], [7.025, 2.796, 25.646], [7.027, 9.487, 24.114], [8.774, 3.125, 23.83], [8.776, 6.153, 21.627], [8.776, 8.371, 23.83], [0.026, 9.486, 24.116], [7.022, 0.354, 25.588], [0.028, 4.563, 21.952], [5.422, 1.844, 16.534], [-0.064, 9.82, 22.004], [8.773, 1.65, 25.216], [5.276, 3.124, 23.833], [1.83, 0.822, 21.561], [5.279, 5.653, 23.64], [3.454, 1.784, 22.062], [8.576, 7.824, 20.192], [0.24, 3.338, 20.234], [5.259, 4.633, 19.859], [3.529, 0.351, 25.587], [1.779, 3.122, 23.827], [0.028, 2.794, 25.64], [8.906, 0.858, 21.623], [5.274, 0.402, 23.629], [3.528, 8.046, 25.644], [7.144, 4.516, 21.762], [1.778, 8.371, 23.83], [9.418, 10.453, 19.864], [5.279, 6.9, 25.227], [3.847, 4.943, 17.837], [3.512, 3.438, 19.282], [5.275, 1.647, 25.217], [-0.005, 7.145, 21.782], [3.538, 4.643, 22.006], [0.019, 0.354, 25.587], [5.076, 0.795, 21.593], [8.037, 6.32, 17.01], [1.82, 5.919, 21.474], [6.208, 5.961, 14.786], [8.748, 2.273, 19.904], [0.066, 1.951, 21.777], [7.024, 5.604, 25.604], [8.776, 6.902, 25.226], [3.524, 2.794, 25.646], [3.528, 4.238, 24.121], [1.774, 0.399, 23.634], [1.784, 4.667, 19.915], [3.527, 5.604, 25.596], [5.688, 7.271, 19.672], [7.443, 4.43, 18.544], [7.345, 9.552, 18.753], [9.194, 4.982, 18.102], [6.844, 0.693, 15.563], [9.384, 7.768, 16.638], [6.803, 8.509, 20.361], [8.261, 0.65, 18.521], [10.363, 6.069, 17.271], [4.134, 2.441, 14.952], [3.286, 8.675, 18.188], [-0.391, 3.49, 18.048], [10.143, 8.542, 18.056], [1.566, 0.045, 16.865], [3.655, 7.084, 21.468], [1.619, 3.499, 15.688], [6.82, 1.773, 18.292], [6.003, 3.754, 16.378], [9.509, 5.322, 19.852], [4.349, 0.056, 16.376], [4.892, 7.367, 16.456], [7.996, 8.848, 16.0], [10.404, 7.803, 15.313], [5.666, 5.557, 17.233], [2.728, 8.527, 15.184], [1.674, 7.397, 20.014], [5.01, 2.215, 20.156], [5.81, 9.008, 14.451], [9.172, 0.691, 17.136], [4.455, 7.465, 14.413], [2.924, 9.571, 16.675], [2.98, 3.767, 14.75]]}, "run_times": ["melt and quench of 2 cells with the learned potential PET-MAD, 64 runs (175 atoms): 2,319 to 5,600 s each on 4 vCPUs (AMD EPYC, Intel Xeon).", "r²SCAN relaxation, 127 runs (175 atoms): 278 to 2,631 s each on 16 vCPUs (AMD EPYC, Intel Xeon).", "HSE06 single point, 4 runs (175 atoms): 526 to 1,227 s each on 16 vCPUs (AMD EPYC, Intel Xeon)."]}